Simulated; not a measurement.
{"formula": "Ba2MgS3", "space_group": "Pnma", "property": "large polarons", "method": {"name": "r²SCAN+rVV10, by Fröhlich's model and Feynman's solution of it, from the band masses, the Born charges and the vibrations at Γ, with the response to a field in r²SCAN", "program": "dft", "known_error": "In our tests on six simple semiconductors and halides, the electrons' coupling lay within 20% of the value that follows from measurements in five (listed by Devreese, arXiv:cond-mat/0004497) and was half of it in CuCl (whose measured phonon we took from memory), and holes, edges of d or f bands and compounds of Pb, Bi or Po weren't tested."}, "notes": ["Masses are in electron masses, at the polar phonons' energy from each band edge, and α is the Fröhlich coupling. The model leaves out short-range forces, which can trap a carrier whatever its α.", "The remaining notes are on the crystal's structure and ground state.", "The gap in r²SCAN+rVV10 is typically 20 to 30% too narrow, by our tests."], "values": {"electron_frohlich_coupling": 1.87, "electron_polaron_binding_meV": 63, "electron_polaron_mass_m_e": 0.71, "hole_frohlich_coupling": 2.9, "hole_polaron_binding_meV": 100, "hole_polaron_mass_m_e": 2.4, "mean_longitudinal_polar_phonon_meV": 33}, "structure": {"cell": {"a": 8.872, "b": 4.317, "c": 17.153}, "sites": [["Ba", "4c", 0.0823, 0.25, 0.2136], ["Ba", "4c", 0.2335, 0.25, 0.9547], ["Mg", "4c", 0.1233, 0.25, 0.6306], ["S", "4c", 0.0043, 0.25, 0.4011], ["S", "4c", 0.1785, 0.25, 0.7705], ["S", "4c", 0.3722, 0.25, 0.5722]], "relaxed_in": "r²SCAN+rVV10", "starting_structure": "a calculated one from the Open Quantum Materials Database"}, "ground_state": {"method": "r²SCAN+rVV10", "program": "dft", "energy_above_hull_meV_per_atom": 0, "magnetic_order": "none"}, "notes_on_the_results": {"notes": ["ε∞ is 4.54 and ε₀ is 10.9, and 1/ε∞ − 1/ε₀, as a mean over directions, is 0.129. The longitudinal polar modes that screen most lie between 19 and 46 meV.", "Electrons, at Γ: the conductivity mass is 0.49, and α uses ⟨√m⟩² = 0.49. Summed over the polar modes, α is 1.87, and with a mean phonon of 33 meV the length √(ħ/2mω) is 15.3 Å. The polaron is bound by 63.0 meV, and its mass is 0.71.", "Holes, at Γ: the conductivity mass is 1.1, and α uses ⟨√m⟩² = 1.2. Summed over the polar modes, α is 2.90, and with a mean phonon of 33 meV the length √(ħ/2mω) is 9.7 Å. The polaron is bound by 100 meV, and its mass is 2.4. With the band's anisotropy, the coupling adds to the polaron's mass, to first order, as α = 3.78 would in a round band. By direction and band, the masses run from about 0.35 to 4.1 or more, so one mass stands for them only roughly. The band is no ellipsoid, and by a rough estimate its warping could change the polaron's mass by a tenth to a fifth.", "Each band within 0.12 eV of an edge is calculated out to 0.4 Å⁻¹ from it, and interpolated smoothly between the calculated directions. The conductivity mass is from the carriers' mean squared speed in those bands, by Boltzmann's weights. Their kT is set to two fifths of the phonons' energy, so that a parabolic band's current would be carried at that energy.", "For the coupling and the range of masses, a band is taken as a parabola in each direction, which understates α and the polaron's mass where it flattens further out. Where it doesn't reach the phonons' energy, the parabola is fitted where it comes nearest to that, and is rough. In the coupling, a split-off band counts by its Boltzmann factor at 300 K, or is left out if it's over 0.04 eV away and flat in some direction. A polaron's mass is the conductivity mass times the factor that Feynman's whole solution gives for the ellipsoid that best fits its band.", "The remaining notes are on the crystal's structure and ground state.", "An estimate puts this formula's other structure higher. It rests on a stored DFT result in the DFT code's r²SCAN, shifted by a fit to the scale of the DFT code's r²SCAN+rVV10. Only the shift depends on a structure that a learned potential relaxed."]}, "run_times": {"this_property": ["r²SCAN+rVV10 finite-difference Γ-point phonons with their ground state (24 atoms, 30 k-points): 91 s on 16 vCPUs (AMD EPYC).", "r²SCAN DFPT permittivity and Born charges with their ground state (24 atoms, 30 k-points, further k-points of its own for the field's response): 38 s on 16 vCPUs (AMD EPYC).", "r²SCAN+rVV10 single point with band energies (24 atoms, 16 k-points, bands at 56 k-points): 19 s on 16 vCPUs (AMD EPYC).", "Together these used 39 vCPU-minutes."]}}